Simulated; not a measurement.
{"formula": "PbAs2I8", "space_group": "P-1", "property": "relaxed structure and formation energy", "method": {"name": "r²SCAN+rVV10", "program": "dft", "known_error": "On crystals of molecules or chains in our tests, it missed measured formation enthalpies by 0.07 eV per atom and volumes by 3% on average. Its competing phases and elements may have used any of our builds. Put on one zero, their energies agreed within 0.13 meV per atom in nine of ten, but about one magnetic run in fifty ended in another state."}, "notes": ["The values with spin–orbit coupling rest on a further run, with no atom moved. All the others leave it out. In our tests on four compounds of Pb, formation energies lay 0.12 eV per atom below measured enthalpies on average without the coupling, and 0.03 below with it.", "The hull is built from a list of measured and predicted phases of these elements, in the same method. Most of those were relaxed by a learned potential and then loosely by DFT, which in a few left the potential's cell as it was.", "Without spin–orbit coupling, which lowers free atoms of Tl, Pb, Bi and Po, the cohesive energy is too high.", "A label such as I1 counts that element's sites, in the structure's order.", "The formation energy is relative to fcc Pb, grey As and solid I₂.", "Our list of phases has no other structure of this formula, so none was compared.", "Without spin–orbit coupling, the gap in r²SCAN+rVV10 of a compound of Pb, Bi or Po can be far wider than the real one, as it is in PbTe and Bi₂Te₃.", "With spin–orbit coupling a gap in r²SCAN+rVV10 is usually too narrow, so it needn't be nearer the real one than the gap without."], "caution": "Some of these results are doubtful; see the notes after them.", "values": {"formation_energy_eV_per_atom": -0.318, "energy_above_hull_meV_per_atom": 25, "cohesive_energy_eV_per_atom": 2.21, "band_gap_eV": 1.62, "gap_is_direct": false, "least_direct_gap_eV": 1.73, "density_g_per_cm3": 5.2, "volume_Å3_per_atom": 39.87, "magnetic_order": "none", "formation_energy_with_spin_orbit_eV_per_atom": -0.291, "band_gap_with_spin_orbit_eV": 1.47, "least_direct_gap_with_spin_orbit_eV": 1.54, "dimensions_of_bonding": 1, "is_polar": false, "nearest_neighbours_Å": {"As–I": 2.58, "Pb–I": 3.18}, "neighbours": {"Pb": "6 I (2 at 3.18, 2 at 3.21 and 2 at 3.23 Å) [PbI₆ octahedron, angles 86 to 94°]", "As": "3 I (1 at 2.58, 1 at 2.62 and 1 at 2.72 Å) [AsI₃ trigonal pyramid]", "I1": "1 As at 2.72 Å and 1 Pb at 3.23 Å (As–I–Pb 98°)", "I2": "1 As at 2.62 Å", "I3": "1 As at 2.58 Å", "I4": "2 Pb at 3.18 and 3.21 Å (86° apart)"}, "lowest_mixture_of_other_formulas": [{"formula": "AsI3", "space_group": "R-3", "share_of_atoms": 0.727, "formation_energy_eV_per_atom": -0.198, "structure_is_from": "the Materials Project"}, {"formula": "PbI2", "space_group": "P6_3mc", "share_of_atoms": 0.273, "formation_energy_eV_per_atom": -0.732, "structure_is_from": "the Materials Project"}], "energy_above_that_mixture_meV_per_atom": 25}, "structure": {"cell": {"a": 4.339, "b": 10.064, "c": 10.107, "alpha": 83.75, "beta": 91.23, "gamma": 89.16}, "sites": [["Pb", "1a", 0, 0, 0], ["As", "2i", 0.3928, 0.2685, 0.287], ["I", "2i", 0.0154, 0.054, 0.3092], ["I", "2i", 0.0138, 0.5399, 0.7827], ["I", "2i", 0.4501, 0.2855, 0.5393], ["I", "2i", 0.4839, 0.2326, 0.9446]], "relaxed_in": "r²SCAN+rVV10", "before_relaxation": {"source": "a calculated one from the Alexandria database", "space_group": "P-1", "cell": {"a": 4.479, "b": 10.569, "c": 10.837, "alpha": 83.41, "beta": 88.73, "gamma": 86.66}, "sites": [["Pb", "1a", 0, 0, 0], ["As", "2i", 0.3522, 0.2611, 0.2695], ["I", "2i", 0.0021, 0.0555, 0.2957], ["I", "2i", 0.0591, 0.5555, 0.7974], ["I", "2i", 0.3861, 0.2842, 0.505], ["I", "2i", 0.4686, 0.2207, 0.9544]]}}, "notes_on_the_results": {"notes": ["DFT reaches this structure both by itself and after a learned potential has taken the relaxation's first steps. No distortion of lower symmetry was looked for, except any that an order of spins or orbitals brings, so the crystal may be unstable against one.", "The crystal's relaxation moved far from the starting structure.", "Through its 6 I, Pb shares edges with 2 Pb, and corners with 2 As. Through its 3 I, As shares a corner with 1 Pb.", "The strongest bonds, judged by their lengths, form chains, and the shortest contact between those is I–I at 3.87 Å.", "No moments survive from a start with parallel spins.", "The band gap is indirect, from a point near k = (−0.15, 0.04, 0.51) to Γ. The least direct gap lies at the zone-boundary point k = (0, 0.5, 0). Here k is in the reciprocal axes of the conventional cell."]}, "run_times": {"relaxation_and_ground_state": ["The learned potential PET-MAD, first guess at the structure, which DFT may not use (11 atoms): 9 s on 4 vCPUs (AMD EPYC).", "r²SCAN+rVV10 single point, 2 runs (11 atoms, 20 k-points, spin-polarised): 9 to 10 s each on 16 vCPUs (Intel Xeon).", "r²SCAN+rVV10 single point (11 atoms, 16 k-points): 10 s on 4 vCPUs (Intel Xeon).", "r²SCAN+rVV10 relaxation, 4 runs (11 atoms): from 7 s (16 k-points, 5 steps) to 36 s (90 k-points, 2 steps) on 16 vCPUs (Intel Xeon), summing to 67 s.", "r²SCAN+rVV10 single point with band energies, 2 runs (11 atoms, 24 k-points): 11 s (bands at 29 k-points) and 20 s (bands at 77 k-points) on 16 vCPUs (Intel Xeon).", "r²SCAN+rVV10+SOC single point with band energies, 2 runs (11 atoms, 16 k-points): 17 s (bands at 13 k-points) and 17 s (with a search for the band edges over many further k-points) on 16 vCPUs (Intel Xeon).", "Together these used 42 vCPU-minutes."]}}